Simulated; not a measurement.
{"formula": "Sr2Rh3O8", "space_group": "C2/m", "property": "a calculation that gave no result", "of": {"calculation": "a fit to the energies of spin orders", "settings": {"transition": "Néel"}}, "method": {"name": "a fit to the energies of spin orders, for the crystal as relaxed in r²SCAN", "program": "The DFT code for the ground state"}, "notes": ["The remaining notes are on the crystal's structure and ground state.", "r²SCAN can choose the wrong magnetic order, or give one to a crystal that really has none."], "caution": "The crystal's structure or ground state is in some doubt; see the notes after the results.", "structure": {"cell": {"a": 11.484, "b": 6.22, "c": 5.296, "beta": 110.14}, "sites": [["Sr", "4i", 0.2772, 0, 0.8293], ["Rh", "2a", 0, 0, 0], ["Rh", "4h", 0, 0.2552, 0.5], ["O", "4i", 0.0943, 0, 0.4068], ["O", "4i", 0.3995, 0, 0.5359], ["O", "8j", 0.0971, 0.2199, 0.8878]], "relaxed_in": "r²SCAN", "starting_structure": "a calculated one from the Alexandria database"}, "ground_state": {"method": "r²SCAN", "program": "dft", "energy_above_hull_meV_per_atom": 0, "magnetic_order": "antiferromagnetic"}, "notes_on_the_results": {"notes": ["The calculation in r²SCAN gave no ordering temperature. The couplings were to be fitted to the energies of collinear orders. 15 runs were made, in cells of up to 26 atoms, of which 5 are left out, for moments that changed their sizes or directions. The k-meshes have 48 to 120 points. The order's distortion, which is averaged out of the structure, is left out of these runs too. It lowers the calculated order, so the model can understate that order's stability and its ordering temperature. That leaves too few to fix the couplings, so there are no values. Spins that turn over or change size with their order don't follow a Heisenberg model.", "The remaining notes are on the crystal's structure and ground state.", "In its magnetic order, a distortion strains the crystal by up to 0.7% and shifts atoms by up to 0.05 Å, which is averaged out in the structure that is given.", "Without a U, the gap in r²SCAN of a compound with moments on an open d shell can be several times too narrow.", "The ground state leaves out spin–orbit coupling, which is strong on Rh, and can change or remove the moments, and with them the order and any gap."]}, "run_times": {"this_calculation": ["r²SCAN single point, 13 runs (26 atoms, spin-polarised): from 9 s (48 k-points) to 39 s (60 k-points) on 16 vCPUs (AMD EPYC), summing to 4.4 min.", "r²SCAN single point, 3 runs (13 atoms, 120 k-points, spin-polarised): 19 to 38 s each on 4 vCPUs (AMD EPYC), summing to 77 s.", "Together these used 76 vCPU-minutes."]}}